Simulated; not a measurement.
{"fragment": "CH2OH", "formula": "CH3O", "covered_by": "C6H6*, 3 in the cell, or 1.7 a nm²", "abbreviations": {"C6H6": "benzene, C6H6"}, "face": "Mo(110)", "about": "Part of a network of reactions for the thermal atomic layer deposition of Mo on itself. The slab was cut from the crystal at rev-vdW-DF2's lattice (a = 3.149 Å), and is 6.7 Å thick, with its lowest 50% of atoms held. In rev-vdW-DF2's tests of this slab with Cl, CO and an adatom, a finer k-mesh than the energies' moved an energy of adsorption by up to 0.03 eV (1.5%), a wider cell (where the site was the same) by 0.02 eV (0.8%), and more held layers by 0.02 eV (0.9%), where the percentages are of those energies' mean size. ", "method": "Plane-wave PAW DFT in our DFT code. rev-vdW-DF2 made the structures and vibrations, from starts that learned potentials proposed, and r²SCAN+rVV10, optB88-vdW and RPBE are single points on those structures. optB88-vdW is close kin to rev-vdW-DF2, so their agreement shows little. RPBE has no dispersion, so it binds large fragments too weakly, to the slab and to each other. A star marks what is adsorbed. Energies are electronic, with no zero-point energy unless they say so. PET-MAD ran with D3 dispersion. The slab is Mo100, with its lowest 50 atoms held, in a cell of 1.75 nm² by 22.5 Å, with a dipole correction. Its k-mesh is 2×2 shifted for structures and 3×3 for energies, which are extrapolated from a Gaussian smearing of 0.2 eV. Each energy had a search for lower electronic states. rev-vdW-DF2's also tested for a magnet, and the other methods have spin only where it found one. In a bond or a structure the slab's atoms are marked (s) and the layer's (l), and z is from the slab's highest atom under the layer alone. Atoms count as bonded within 1.22 times the sum of their covalent radii plus 0.1 Å, and hollows of different stacking aren't told apart. Wavenumbers are with the slab held still, so by the reduced mass the stretch of a bond to one of its atoms is too low, by up to about half where that atom is much the lighter. The layer is held still too, so the stretch of a heavy atom's bond to one of its light atoms can be several times too low. The layer's copies are spectators, and whatever the equation names is added to them. Every structure has that same count, which stay whole on the slab but are arranged anew, and its energy is taken against the layer alone, as its own search arranged it, which needn't be the lowest way. What is added can squeeze the spectators into the rest of a small cell, which can cost more than on a wide face at this coverage. Only a metal atom that is added, bare or in a complex, may bond to spectators, and not if one of its ligands is their like. Any other bond to one counts as another species, and so as another step. Whether such a layer would form, or last at a process's temperature, isn't tested here.", "the_layer_alone_in_rev-vdW-DF2": {"copies_by_their_bonds": {"C to 1 Mo (×3); C to 2 Mo (×2); C to 3 Mo": 3}}, "known_errors": ["Against 9 binding energies of H, O and small molecules on Ru, Rh and Ir, derived from measurements, the mean absolute error was 0.33 eV (29% of the mean size) in rev-vdW-DF2, 0.49 (43%) in r²SCAN+rVV10, 0.33 (29%) in optB88-vdW and 0.29 (25%) in RPBE. In rev-vdW-DF2, all of them were too strong. RPBE's error is mostly that of NH₃ and two alkanes, which it binds too weakly or not at all. In rev-vdW-DF2, 7 differences between them of over 0.2 eV (0.61 on average) were 25% off, and 100% had the right sign. So rev-vdW-DF2 missed our pass mark (0.2 eV and 25%, with differences under 50% off and 85% right in sign). Trends between faces are barely tested. No measured case had a halogen, a precursor or a large ligand, or was on Mo or a compound.", "That check is of clean faces. Among spectators only two values were checked, water's binding among O on Ru and CO's barrier to burning among O on Rh (with 0.44 of a layer, against the measured 0.5), and the mean absolute error was 0.18 eV (20% of the mean size) in rev-vdW-DF2, 0.33 (37%) in r²SCAN+rVV10, 0.18 (21%) in optB88-vdW and 0.27 (30%) in RPBE. These are too few for a pass.", "A lower arrangement may exist. A fragment that is no step's reactant has seldom had such a start.", "Of 161 random states and tops on covered faces, a search twice as long from another seed found one lower by over 0.1 eV for 29 (18%), by 1.12 eV at most, and only a higher one for 25. It found one for 1 of the 2 that had none.", "In 14 random cases with no spin in the narrower cells, VASP's r²SCAN+rVV10 gave the saddles' heights over their two ends within 0.008 eV of this program's on average (1.0% of their mean size), and 0.04 eV at worst."], "search": "The learned potential PET-MAD relaxed 73 starts, and then 32 changes to the lowest. Some were set aside, as a spectator broke up (8 starts); it bonded to a spectator (7 starts). Another learned potential relaxed the lowest again. DFT relaxed 4 of the proposed structures.", "reaction": "CH4(g) + H2O(g) → CH2OH* + 1.5 H2(g)", "its_energy_eV": {"covered": {"rev-vdW-DF2": 0.55, "r²SCAN+rVV10": 0.55, "optB88-vdW": 0.54, "RPBE": 1.55, "range": "1.01 eV, 127% of their mean size (0.01 eV without RPBE)", "signs": "agree"}, "clean": {"rev-vdW-DF2": 0.48, "r²SCAN+rVV10": 0.46, "optB88-vdW": 0.48, "RPBE": 1.33}}, "rise_from_the_clean_face_eV": {"rev-vdW-DF2": 0.07, "r²SCAN+rVV10": 0.08, "optB88-vdW": 0.05, "RPBE": 0.22, "range": "0.17 eV, 162% of their mean size (0.03 eV without RPBE)", "signs": "agree"}, "in_rev-vdW-DF2": {"bonded": "C to 2 Mo; O to 1 Mo", "bonded_on_the_clean_face": "C to 2 Mo; O to 1 Mo", "bonds_to_the_slab_Å": {"C1–Mo(s)": [2.25, 2.43], "O4–Mo(s)": [2.28]}, "own_bonds_Å": {"C1–H2": 1.11, "C1–H3": 1.13, "C1–O4": 1.51, "O4–H5": 0.98}, "bader_charge_e": -0.57, "bader_charges_e": {"C1": -0.07, "H2": 0.03, "H3": -0.02, "O4": -1.05, "H5": 0.54}, "work_function_eV": {"the_layer_alone": 3.73, "with_it": 3.63}, "wavenumbers_cm-1": "123 154 273 302 391 430 508 730 1026 1174 1213 1328 2625 2899 3473", "to_the_nearest_spectators_Å": ["O4–H(l) 2.78", "H3–H(l) 3.36", "H3–H(l) 3.37"], "structure_Å": "C1 0.00 0.00 1.75; H2 -0.57 0.58 2.51; H3 1.08 0.20 2.01; O4 -0.15 -1.46 2.09; H5 -1.08 -1.58 2.36; Mo(s) -1.18 0.55 -0.09; Mo(s) 1.50 0.46 -0.11; Mo(s) -0.30 -2.07 -0.10; H(l) -0.04 -4.19 2.64; H(l) 4.44 0.24 2.11; H(l) 3.64 2.31 2.62"}, "notes": ["Some of the clean face's values are from a cell of another width."], "run_times": ["a search for a fragment's layers with the learned potential PET-MAD (172 atoms): 2,164 s on 16 vCPUs (Intel Xeon).", "anneals by molecular dynamics, and relaxations with a learned potential, and not DFT (136 atoms): 90 s on one shared H100.", "relaxations with a learned potential, and not DFT, 2 runs (136 to 141 atoms): 2 s each on one shared H100.", "rev-vdW-DF2 relaxation of a slab in our DFT code, 8 runs (136 to 141 atoms): 226 to 452 s each on 16 vCPUs (AMD EPYC, Intel Xeon).", "rev-vdW-DF2 single point on a slab in our DFT code, with a search for lower electronic states, 4 runs (136 to 141 atoms): 117 to 1,905 s each on 16 vCPUs (AMD EPYC, Intel Xeon).", "a search for a fragment's poses with the learned potential PET-MAD (105 atoms): 351 s on 16 vCPUs (AMD EPYC).", "a search for a fragment's poses among spectators with the learned potential PET-MAD (141 atoms): 618 s on 16 vCPUs (Intel Xeon).", "r²SCAN+rVV10 single point on a slab in our DFT code, with a search for lower electronic states, 2 runs (136 to 141 atoms): 258 to 307 s each on 16 vCPUs (AMD EPYC).", "optB88-vdW single point on a slab in our DFT code, with a search for lower electronic states, 2 runs (136 to 141 atoms): 193 to 295 s each on 16 vCPUs (Intel Xeon).", "RPBE single point on a slab in our DFT code, with a search for lower electronic states, 2 runs (136 to 141 atoms): 91 to 191 s each on 16 vCPUs (AMD EPYC, Intel Xeon).", "rev-vdW-DF2 force constants of an adsorbate by finite differences in our DFT code (141 atoms): 2,144 s on 16 vCPUs (AMD EPYC)."]}